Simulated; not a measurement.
{"formula": "YAuS2", "space_group": "P6_3/mmc", "property": "dielectric response", "method": {"name": "r²SCAN perturbation theory for the field, and r²SCAN+rVV10 finite displacements for the vibrations, at 0 K", "program": "dft", "known_error": "In our tests against measurements, in r²SCAN, electronic permittivities over 5, in transition metals' compounds, were typically 16% too high (12 crystals), and static ones under 20 in those compounds were 13% off (10, mostly measured at room temperature)."}, "notes": ["The indices and the reflectance, at normal incidence, hold well below the gap and above the vibrations, and the polarisability is by Clausius and Mossotti's relation. A single permittivity is a mean over directions, and the single index and the reflectance follow from the mean electronic permittivity. The principal indices are listed lowest first, and the birefringence is their spread.", "Tensors have x along a and y in the plane of a and b, and a Born tensor is that of the atom at its site's listed position, with a row for each direction of the field.", "The listed frequencies are harmonic, at Γ and transverse, with each degenerate set given once, and a negative one is imaginary. Stability away from Γ wasn't calculated.", "The values leave out spin–orbit coupling.", "The remaining notes are on the crystal's structure and ground state.", "The gap in r²SCAN+rVV10 is typically 20 to 30% too narrow, by our tests.", "With spin–orbit coupling a gap in r²SCAN+rVV10 is usually too narrow, so it needn't be nearer the real one than the gap without."], "caution": "Some of these results are doubtful; see the notes after them.", "values": {"static_permittivity": 9.64, "electronic_permittivity": 5.69, "ionic_permittivity": 3.95, "refractive_index": 2.38, "principal_refractive_indices": [2.232, 2.232, 2.664], "birefringence": 0.433, "reflectance_below_the_gap": 0.167, "electronic_polarisability_Å3_per_formula_unit": 15.3, "static_permittivity_tensor": [[9.87, 0, 0], [0, 9.87, 0], [0, 0, 9.16]], "electronic_permittivity_tensor": [[4.98, 0, 0], [0, 4.98, 0], [0, 0, 7.1]], "born_charges_e": [{"site": "Y", "mean": 3.86, "tensor": [[4.18, 0, 0], [0, 4.18, 0], [0, 0, 3.22]]}, {"site": "Au", "mean": 0.17, "tensor": [[-0.12, 0, 0], [0, -0.12, 0], [0, 0, 0.73]]}, {"site": "S", "mean": -2.02, "tensor": [[-2.03, 0, 0], [0, -2.03, 0], [0, 0, -1.98]]}], "infrared_active_frequencies_cm-1": [64, 170, 222, 374], "permittivity_that_each_adds": [0.41, 0.36, 2.85, 0.33], "other_optical_frequencies_cm-1": [-12, 47, 103, 155, 201, 212, 214, 402, 405, 409], "highest_polar_longitudinal_frequency_cm-1": 400}, "structure": {"cell": {"a": 4.061, "c": 14.715}, "sites": [["Y", "2a", 0, 0, 0], ["Au", "2c", "1/3", "2/3", 0.25], ["S", "4f", "1/3", "2/3", 0.0951]], "relaxed_in": "r²SCAN+rVV10", "starting_structure": "a calculated one, made by putting other elements into a structure from the Materials Project or the Crystallography Open Database and relaxing it with the learned potential PET-OMat"}, "ground_state": {"method": "r²SCAN+rVV10", "program": "dft", "energy_above_hull_meV_per_atom": 79, "magnetic_order": "none"}, "notes_on_the_results": {"notes": ["Of the 3.95 that the ions add to the mean permittivity, 2.85 comes from the vibration at 222 cm⁻¹ (kinetic energy 65% S and 35% Y), 0.41 from that at 64 cm⁻¹ (43% Au, 39% Y and 17% S) and 0.36 from that at 170 cm⁻¹ (69% Y and 31% Au).", "The lowest optical vibration's kinetic energy is 58% Y and 42% S, and the highest one's 100% S.", "The lowest frequency is too near zero to tell whether the crystal would distort, since for such a vibration a real one under 20 cm⁻¹ can't be told from an imaginary one.", "The structure's symmetry forbids piezoelectricity.", "The remaining notes are on the crystal's structure and ground state.", "Another structure of this formula, one built by analogy with a form of YCuS₂, in space group Pnma, lies 38 meV per atom below the crystal."]}, "run_times": {"this_property": ["r²SCAN+rVV10 finite-difference Γ-point phonons with their ground state (8 atoms, 98 k-points): 17 s on 16 vCPUs (AMD EPYC).", "r²SCAN DFPT permittivity and Born charges with their ground state (8 atoms, 98 k-points, further k-points of its own for the field's response): 45 s on 4 vCPUs (AMD EPYC).", "Together these used 7.5 vCPU-minutes."]}}